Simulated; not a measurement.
{"formula": "La2CuCoO6", "space_group": "P2_1/c", "property": "refractive index and optical absorption", "method": {"name": "r²SCAN+U by independent particles, moved to HSE06's gap, without excitons, local fields, phonons or spin–orbit coupling", "program": "dft", "known_error": "We have no test on magnets, and in our tests on 54 other crystals with direct gaps over 1.2 eV, it missed the refractive index measured below the gap by 3% on average."}, "notes": ["In a magnet one shift for all transitions is crude, and those within an ion's own shell, which colour many such crystals, are missing. r²SCAN+U misplaces the f levels of La, so the transitions from or to them are unreliable.", "The onsets share the error of HSE06's gap. In our tests on 44 magnetic insulators of 3d metals, HSE06 missed the measured gap, mostly an edge of absorption, by 0.7 eV on average, and was usually too wide.", "Coordinates of k are in the reciprocal axes of the conventional cell.", "The remaining notes are on the crystal's structure and ground state.", "r²SCAN binds monovalent Cu in oxides too weakly against divalent Cu and the metal, by about 0.1 eV for each Cu atom in our test against measurement. So it makes Cu₂O unstable against CuO and Cu, though the real one is stable.", "r²SCAN+U can choose the wrong magnetic order, or give one to a crystal that really has none."], "caution": "The crystal's structure or ground state is in some doubt; see the notes after the results.", "structure": {"cell": {"a": 5.526, "b": 5.42, "c": 9.544, "beta": 125.2}, "sites": [["La", "4e", 0.2535, 0.0196, 0.7501], ["Cu", "2a", 0, 0, 0], ["Co", "2d", 0.5, 0, 0.5], ["O", "4e", 0.1819, 0.0042, 0.249], ["O", "4e", 0.2653, 0.7253, 0.0347], ["O", "4e", 0.308, 0.2308, 0.0365]], "relaxed_in": "r²SCAN+U (U = 2.3 eV on Co)", "starting_structure": "a calculated one from the Alexandria database"}, "values": {"refractive_index_at_long_wavelengths": 2.84, "electronic_permittivity": 8.08, "refractive_index_at_589_nm": 4.33, "refractive_index_at_589_nm_by_polarisation": {"nearly perpendicular to the ab plane": 3.91, "along b": 4.5, "at 7° from a": 4.55}, "birefringence_at_long_wavelengths": 0.107, "birefringence_at_589_nm": 0.645, "abbe_number": null, "onset_of_direct_absorption_at_1_per_μm_eV": 2.11, "onset_above_band_gap_eV": 0.55, "onset_of_direct_absorption_at_10_per_μm_eV": 2.17, "direct_absorption_at_589_nm_per_μm": 0.69, "efficiency_of_an_ideal_solar_cell_0.5_μm_thick_by_direct_absorption_percent": 14.1}, "ground_state": {"method": "r²SCAN+U", "program": "dft", "energy_above_hull_meV_per_atom": 2, "magnetic_order": "ferrimagnetic"}, "notes_on_the_results": {"notes": ["Every transition is moved up by 1.04 eV, which makes the least direct gap 2.10 eV, as in HSE06. The band gap in HSE06 is 1.57 eV, and without phonons nothing is absorbed between the two.", "The transition across r²SCAN+U's least direct gap, at the zone-boundary point k = (0.5, 0, 0), is weak: its Kane energy 2|p|²/m is 0.81 eV, as a mean over polarisations. Several states lie at each end, and the Kane energy is summed over those at one end. The first transition at that point whose mean Kane energy is 1 eV or more lies 0.09 eV higher. But absorption is strong just above that gap, so the transition across the least direct gap doesn't describe the edge.", "The polarisations' onsets lie close together: their spread, from where one reaches 1 per μm to where all do, is 0.06 eV.", "Up to 9 eV, the mean ε₂, smoothed, has peaks of 15 at 2.3 eV, 6.3 at 3.9 eV and 3.6 at 7.4 eV.", "Light of 589 nm lies above the direct gap, so the index there is the real part of a complex one, which we haven't tested and which can change fast with the wavelength. The mean index doesn't rise from 656 nm to 486, where it is 3.56 and 2.92, so it has no Abbe number.", "Sunlight (AM1.5G) offers 26.7 mA/cm² above the band gap of 1.57 eV, of which a film 500 nm thick on a mirror, with no reflection at its front, absorbs 12.3 by direct transitions. With only the radiative loss of a perfect absorber with that gap, a film's efficiency would be 14.1%. With so indirect a gap a real film also absorbs with a phonon's help, as silicon does, and could be far more efficient.", "The remaining notes are on the crystal's structure and ground state.", "The crystal has moments on Cu, which has no U, and in our tests on such compounds the gap in r²SCAN+U was typically a third of HSE06's."]}, "run_times": {"this_property": ["HSE06 single point with band energies (20 atoms, 32 k-points, bands at 5 k-points, spin-polarised): 2.9 min on 16 vCPUs (AMD EPYC).", "r²SCAN+U single point with independent-particle optics, 2 runs (20 atoms, 180 k-points, spin-polarised): 1.9 min (1 k-point for the optics, 84 empty bands) and 24 min (112 empty bands) on 16 vCPUs (AMD EPYC).", "Together these used 7.8 vCPU-hours."]}}